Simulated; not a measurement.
{"formula": "KCaAlF6", "space_group": "Imma", "property": "orbital make-up of the electronic states", "method": {"name": "r²SCAN, with Löwdin's projections of the states", "program": "our DFT code", "known_error": "In our tests on 61 crystals, our DFT code and VASP agreed within 0.05 eV on a centre and 1 point on a share nine times in ten, but another choice of orbitals often changes a share by 10 to 60% of itself, and typically moves a centre by 0.1 eV, or by 0.3 for an early metal's d and 0.7 for a metal's p."}, "notes": ["Our DFT code projects the states on free atoms' orbitals, made orthogonal by Löwdin's method, and our own script averages over energy, so counts and shares are approximate.", "A shell's centre is the mean energy of the middle 80% of its filled states, over all its element's atoms, and its marks are the means around their 10% and 90% points. Its count includes its share of the bonds, so a formally empty shell has one too.", "What a shell has below the lowest energy that is counted, as in the 2s bands of N, O and F, is left out, so its count can be short.", "Energies are from the valence-band top, and states are counted down to −12 eV, or −17 for K 3p. A shell may have gaps between its marks, so its centre is a mean and needn't be a level. Weight in a distant band can pull a mark far out, and the centre too.", "The shares of the highest filled and the lowest empty state are means over any states that are degenerate with them. Those within 0.3 eV can differ, since a flatter band nearby can outweigh that state.", "The empty d shell of Ca is projected on for the shares, and not for the counts.", "The d shell of Ca is wide enough to take in part of the neighbours' states, so its weight in the filled states can be too high.", "The remaining notes are on the crystal's structure and ground state.", "The gap of a halide in r²SCAN is typically 25 to 35% too narrow, by our tests."], "caution": "Some of these results are doubtful; see the notes after them.", "values": {"filled_shells": {"K 3p": {"electrons_per_atom": 6.0, "centre_eV": -9.3, "lower_mark_eV": -9.4, "upper_mark_eV": -9.2}, "Al 3p": {"electrons_per_atom": 0.5, "centre_eV": -3.28, "lower_mark_eV": -5.3, "upper_mark_eV": -1.4}, "F 2p": {"electrons_per_atom": 5.7, "centre_eV": -1.52, "lower_mark_eV": -3.9, "upper_mark_eV": -0.3}}, "shares_within_0.3_eV_of_the_valence_band_top_percent": {"F 2p": 99}, "shares_within_0.3_eV_of_the_conduction_band_bottom_percent": {"Ca 3d": 1, "F 2p": 1, "the rest": 97}, "shares_of_the_highest_filled_state_percent": {"F 2p": 100}, "shares_of_the_lowest_empty_state_percent": {"Ca 3d": 1, "the rest": 99}}, "structure": {"cell": {"a": 7.075, "b": 7.458, "c": 9.646}, "sites": [["K", "4e", 0, 0.25, 0.5945], ["Ca", "4a", 0, 0, 0], ["Al", "4c", 0.25, 0.25, 0.25], ["F", "4e", 0, 0.25, 0.2013], ["F", "4e", 0, 0.25, 0.8798], ["F", "16j", 0.2202, 0.0813, 0.3791]], "relaxed_in": "r²SCAN", "starting_structure": "a calculated one from the Alexandria database"}, "ground_state": {"method": "r²SCAN", "program": "our DFT code", "energy_above_hull_meV_per_atom": 27, "magnetic_order": "none"}, "notes_on_the_results": {"notes": ["The highest energy at which K 3p holds most of the states is −9.22 eV, and the next band begins 3.30 eV above that.", "The rest of the states lies in shells that aren't named, such as most elements' outer s, or in no orbital, as between the atoms. At the conduction-band bottom it is so large that the named shells are a poor description. Most metals' empty p shells aren't projected on, so their neighbours' counts and shares take in part of that weight."]}, "run_times": {"this_property": ["Our DFT code, r²SCAN single point with density of states, 2 runs (18 atoms, 5×5×5 k-mesh, 11×11×11 k-mesh for the density of states): 22 to 44 s each on 16 vCPUs.", "Of these, the runs added for the analysis of the shells (methods run: r²SCAN) used 5.9 vCPU-minutes.", "Of these, the runs added for the analysis of the band edges (methods run: r²SCAN) used 12 vCPU-minutes.", "A calculation may also rest on runs that weren't added for it."]}}